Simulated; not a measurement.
{"material": "amorphous SiO₂/largely crystalline HfO₂ with an oxide layer of 75% Cs and 25% Ga", "family": "dipole layers between amorphous silica and largely crystalline hafnia", "design": {"dopant": "Ga", "codopant": "Cs", "share": 75}, "added_cations_1e14_per_cm2": {"Cs": 5.44, "Ga": 1.81}, "method": "Learned potentials made this structure. NEP89 quenched the two films, and PET-MAD relaxed them, and then, with every mass set to 25 u, melted the middle of the stack at 5000 K, held it at 3200 K for 4.5 ps, cooled it to 1400 K in 9 ps and then to 100 K, and relaxed it. r²SCAN at 500 eV (PAW, Γ point, dipole correction) then relaxed it for up to 12 steps, towards 0.12 eV/Å. Atoms tagged 0 stayed where the potentials put them, and those tagged 2 moved as one body. The undoped stacks' and crystalline oxides' values were calculated beforehand in the DFT code, with the same PAW files. A threshold shift is the vacuum step of a blank, which is the same stack with a layer of HfO₂, less this stack's.", "check_against_measurements": "This method missed its check: for six elements, differences between mean shifts were 0.32 V off, where 0.25 was allowed and predicting no change gives 0.44. That supports a large change's direction, and not its size. The other quantities are unchecked. No measured shift was compared for Cs. No measured shift was compared for Ga.", "limits": "There is no silicon channel, gate metal or fixed charge, and the layer was put at the interface by hand. The potentials have no explicit long-range electrostatics. PET-MAD's energies favour large dipoles more than r²SCAN's do, so it probably exaggerates differences between layers. The slab's free faces can set its gap. The melt's height is fixed by an assumed volume for each oxide, which the added thickness mostly repeats.", "note": "This is one small glass. Its step scatters from glass to glass by 0.6 to 1.2 V, depending on the layer, so only the mean of many is a prediction. A state's shares are as the DFT code divides it among the atoms, and another division would give other shares.", "zero_of_the_shifts": "The blank only adds HfO₂ to HfO₂, which should shift nothing, yet its vacuum step lies 0.26 ± 0.05 V from that of the stack with no layer, for an unknown cause. So the zero of these shifts is unsure by about that much, and those from the blank were mostly more negative than the measured ones.", "threshold_shift_of_all_cells_V": {"mean": -1.679, "standard_error": 0.126, "cells": 123, "mean_from_the_stack_with_no_layer": -1.419}, "r2SCAN": {"vacuum_step_hafnia_less_silica_eV": -1.269, "slab_gap_eV": 3.841, "highest_filled_state_shares": {"O": 0.93, "Si": 0.04, "Hf": 0.0, "Ga": 0.0, "Cs": 0.03}, "lowest_empty_state_shares": {"O": 0.55, "Si": 0.01, "Hf": 0.14, "Ga": 0.13, "Cs": 0.17}, "threshold_shift_V": 0.098, "largest_force_left_eV_per_angstrom": 0.067, "dopants": {"Cs": {"effective_coordination_number": 5.99, "oxygen_bond_angstrom": 3.083, "share_of_its_oxygens_on_Si": 0.55, "share_of_its_oxygens_on_Hf": 0.45}, "Ga": {"effective_coordination_number": 3.61, "oxygen_bond_angstrom": 1.844, "share_of_its_oxygens_on_Si": 0.0, "share_of_its_oxygens_on_Hf": 0.86}}, "Si_O_Si_bridges": 47, "oxygens_on_one_Si": 3, "O_O_bonds": 0}, "structure_from_the_learned_potentials": {"cell_angstrom": [10.5, 10.5, 30.0], "elements": "O O O O O Si Si O O O O O O O Si O O Si O O O Si Si Si Si O O Si O O O Si O Si O O O O O O O Si O O O Si O Si O O Si Si O O Si O Si O O Si Si O O O Si O Si O O Si O Si Hf Hf Hf Hf Hf O O O O Hf O O Hf O Hf Hf Hf O O O O Hf O Hf O O O O O O O O O O O O O O O Hf Hf O Hf O Hf O O O Hf O Hf O O O O Hf O Hf O Hf Hf Hf O O O O O O O O O Hf Ga Cs Cs Cs O Cs O O O O O Ga Cs Cs", "tags": "11101111001111100001111010001011000001101101100001000001001011000110000121212121212221212211122211122221221121121221221211112211111121221221221111111111111111", "positions_angstrom": [[3.074, 7.948, 13.274], [2.284, 7.853, 10.629], [2.248, 4.535, 10.064], [6.349, 4.383, 5.829], [6.922, 8.977, 9.356], [3.05, 7.152, 11.91], [2.035, 4.092, 11.66], [4.635, 7.139, 11.354], [3.03, 7.819, 6.181], [0.044, 4.913, 8.559], [10.328, 0.208, 10.125], [9.337, 3.106, 9.934], [8.175, 10.079, 11.51], [6.122, 5.111, 11.616], [3.035, 1.328, 11.006], [4.617, 9.996, 6.35], [5.6, 1.878, 5.835], [1.66, 4.864, 8.616], [2.139, 3.711, 7.583], [2.329, 5.712, 12.186], [7.285, 7.552, 11.497], [6.657, 3.596, 11.574], [2.482, 9.006, 9.521], [7.954, 4.515, 6.093], [6.059, 6.558, 10.936], [3.749, 8.804, 8.53], [10.024, 2.492, 7.515], [2.183, 3.877, 5.962], [6.497, 2.926, 10.104], [4.959, 3.397, 7.908], [0.007, 9.763, 12.745], [9.63, 3.169, 11.514], [3.728, 3.622, 5.533], [8.817, 10.15, 6.229], [9.662, 0.844, 5.498], [1.021, 2.878, 5.367], [1.15, 9.013, 8.528], [8.198, 3.743, 12.106], [6.352, 6.446, 9.349], [2.187, 6.271, 8.02], [0.342, 4.127, 12.024], [4.309, 2.477, 13.298], [5.723, 0.973, 8.308], [9.386, 8.377, 9.906], [2.675, 10.401, 10.355], [6.803, 7.678, 8.38], [1.872, 5.429, 5.554], [10.202, 9.527, 9.012], [5.679, 7.827, 7.211], [3.788, 1.117, 12.494], [5.149, 3.364, 6.281], [10.038, 2.383, 5.887], [9.385, 9.998, 7.73], [8.171, 4.303, 7.709], [5.798, 0.552, 6.726], [4.106, 2.063, 10.05], [9.48, 3.697, 8.457], [8.848, 3.365, 5.347], [9.661, 1.696, 12.174], [4.233, 8.568, 7.016], [7.957, 8.767, 10.598], [1.853, 2.377, 11.254], [7.244, 10.468, 6.346], [8.555, 5.945, 5.577], [9.135, 7.288, 6.296], [3.253, 3.636, 12.874], [5.341, 2.348, 9.084], [8.223, 7.359, 7.655], [0.26, 7.228, 6.474], [1.817, 6.752, 6.509], [8.934, 8.699, 5.494], [9.781, 0.137, 11.682], [0.923, 1.357, 24.217], [5.016, 4.991, 20.524], [3.517, 3.107, 23.132], [0.439, 8.164, 20.489], [8.766, 6.607, 23.109], [3.968, 4.954, 18.844], [2.401, 4.856, 22.836], [6.329, 7.941, 15.868], [7.646, 4.858, 22.824], [4.409, 8.442, 20.426], [4.888, 3.111, 24.605], [7.33, 10.102, 24.642], [6.182, 1.356, 24.228], [0.662, 10.13, 20.295], [3.518, 6.609, 23.129], [5.551, 9.038, 17.364], [8.764, 10.107, 23.108], [2.075, 3.105, 24.653], [9.084, 1.489, 18.78], [5.651, 9.876, 19.5], [6.052, 7.097, 20.415], [6.183, 4.857, 24.225], [10.132, 3.107, 24.584], [0.927, 4.855, 24.219], [1.541, 6.018, 17.356], [4.238, 1.739, 18.432], [9.114, 6.487, 21.027], [4.928, 1.363, 22.646], [4.928, 8.357, 22.645], [7.331, 6.607, 24.64], [2.073, 6.608, 24.646], [8.623, 10.24, 20.9], [7.647, 8.356, 22.821], [10.175, 1.36, 22.627], [7.514, 8.512, 18.313], [8.939, 3.118, 20.944], [10.175, 8.361, 22.629], [6.914, 4.696, 19.963], [2.346, 8.279, 19.824], [6.184, 8.355, 24.224], [10.452, 4.564, 20.587], [7.331, 3.108, 24.642], [0.927, 8.358, 24.216], [3.707, 6.521, 21.011], [3.516, 10.11, 23.128], [4.887, 10.11, 24.6], [6.686, 1.768, 19.824], [2.072, 10.108, 24.649], [7.629, 0.007, 19.19], [4.122, 3.159, 20.972], [4.765, 1.361, 20.342], [9.884, 7.624, 18.874], [10.134, 6.608, 24.583], [4.887, 6.609, 24.605], [0.986, 2.889, 20.316], [7.756, 6.733, 19.538], [1.189, 6.081, 20.228], [5.303, 1.62, 16.806], [7.514, 5.863, 17.769], [2.707, 6.465, 18.896], [8.764, 3.108, 23.109], [10.234, 1.316, 20.526], [2.399, 1.36, 22.834], [10.175, 4.856, 22.631], [6.786, 2.987, 17.243], [2.402, 8.361, 22.835], [4.925, 4.862, 22.646], [6.791, 0.302, 17.23], [10.131, 10.113, 24.582], [7.646, 1.357, 22.83], [9.648, 4.631, 18.67], [7.857, 3.31, 18.881], [10.251, 6.254, 17.635], [1.941, 10.035, 14.7], [1.803, 2.952, 17.583], [5.654, 9.452, 13.395], [3.708, 10.254, 21.057], [10.167, 6.94, 13.096], [4.444, 10.288, 16.35], [4.301, 7.791, 18.355], [4.538, 2.28, 14.904], [5.835, 2.779, 12.718], [9.477, 6.88, 16.077], [7.806, 7.255, 16.641], [3.996, 5.787, 15.135], [8.367, 2.362, 14.845]]}, "structure_after_r2SCAN": {"cell_angstrom": [10.5, 10.5, 30.0], "elements": "O O O O O Si Si O O O O O O O Si O O Si O O O Si Si Si Si O O Si O O O Si O Si O O O O O O O Si O O O Si O Si O O Si Si O O Si O Si O O Si Si O O O Si O Si O O Si O Si Hf Hf Hf Hf Hf O O O O Hf O O Hf O Hf Hf Hf O O O O Hf O Hf O O O O O O O O O O O O O O O Hf Hf O Hf O Hf O O O Hf O Hf O O O O Hf O Hf O Hf Hf Hf O O O O O O O O O Hf Ga Cs Cs Cs O Cs O O O O O Ga Cs Cs", "tags": "11101111001111100001111010001011000001101101100001000001001011000110000121212121212221212211122211122221221121121221221211112211111121221221221111111111111111", "positions_angstrom": [[3.049, 7.93, 13.281], [2.261, 7.904, 10.636], [2.285, 4.586, 10.039], [6.349, 4.383, 5.829], [6.913, 8.994, 9.329], [2.984, 7.154, 11.91], [1.938, 4.14, 11.592], [4.566, 7.08, 11.333], [3.03, 7.819, 6.181], [0.044, 4.913, 8.559], [10.336, 0.183, 10.144], [9.283, 3.11, 9.926], [8.164, 10.088, 11.49], [6.136, 5.114, 11.611], [2.913, 1.385, 10.899], [4.617, 9.996, 6.35], [5.6, 1.878, 5.835], [1.66, 4.864, 8.616], [2.139, 3.711, 7.583], [2.168, 5.769, 12.138], [7.22, 7.577, 11.468], [6.61, 3.579, 11.58], [2.475, 9.02, 9.505], [7.954, 4.515, 6.093], [6.012, 6.552, 10.923], [3.749, 8.804, 8.53], [10.024, 2.492, 7.515], [2.183, 3.877, 5.962], [6.461, 2.909, 10.108], [4.959, 3.397, 7.908], [-0.059, 9.787, 12.826], [9.571, 3.15, 11.508], [3.728, 3.622, 5.533], [8.817, 10.15, 6.229], [9.662, 0.844, 5.498], [1.021, 2.878, 5.367], [1.15, 9.013, 8.528], [8.137, 3.664, 12.132], [6.325, 6.452, 9.338], [2.187, 6.271, 8.02], [0.266, 4.14, 11.98], [4.148, 2.526, 13.144], [5.723, 0.973, 8.308], [9.366, 8.377, 9.9], [2.629, 10.442, 10.267], [6.803, 7.678, 8.38], [1.872, 5.429, 5.554], [10.202, 9.527, 9.012], [5.679, 7.827, 7.211], [3.616, 1.176, 12.392], [5.149, 3.364, 6.281], [10.038, 2.383, 5.887], [9.385, 9.998, 7.73], [8.171, 4.303, 7.709], [5.798, 0.552, 6.726], [4.037, 2.096, 9.989], [9.48, 3.697, 8.457], [8.848, 3.365, 5.347], [9.659, 1.683, 12.156], [4.233, 8.568, 7.016], [7.932, 8.779, 10.581], [1.724, 2.428, 11.101], [7.244, 10.468, 6.346], [8.555, 5.945, 5.577], [9.135, 7.288, 6.296], [3.167, 3.715, 12.694], [5.316, 2.344, 9.081], [8.223, 7.359, 7.655], [0.26, 7.228, 6.474], [1.817, 6.752, 6.509], [8.934, 8.699, 5.494], [9.774, 0.125, 11.693], [0.557, 1.375, 23.687], [4.647, 5.009, 19.996], [3.151, 3.125, 22.602], [0.078, 8.197, 19.966], [8.4, 6.625, 22.579], [3.621, 4.966, 18.302], [2.035, 4.874, 22.307], [6.037, 8.007, 15.382], [7.28, 4.876, 22.294], [4.027, 8.464, 19.894], [4.522, 3.129, 24.076], [6.964, 10.119, 24.112], [5.816, 1.374, 23.698], [0.303, 10.158, 19.726], [3.152, 6.627, 22.599], [5.221, 9.051, 16.882], [8.398, 10.125, 22.578], [1.708, 3.123, 24.123], [8.739, 1.486, 18.254], [5.278, 9.892, 18.984], [5.662, 7.093, 19.879], [5.817, 4.875, 23.696], [9.766, 3.125, 24.054], [0.561, 4.872, 23.689], [1.189, 6.043, 16.842], [3.821, 1.793, 17.989], [8.739, 6.5, 20.492], [4.561, 1.381, 22.117], [4.562, 8.375, 22.115], [6.965, 6.625, 24.11], [1.707, 6.625, 24.116], [8.278, 10.263, 20.401], [7.281, 8.374, 22.291], [9.808, 1.378, 22.097], [7.162, 8.526, 17.868], [8.585, 3.134, 20.417], [9.809, 8.379, 22.099], [6.542, 4.71, 19.43], [1.98, 8.302, 19.284], [5.818, 8.372, 23.694], [10.1, 4.593, 20.064], [6.965, 3.126, 24.112], [0.56, 8.376, 23.687], [3.328, 6.53, 20.473], [3.15, 10.128, 22.598], [4.521, 10.128, 24.07], [6.317, 1.778, 19.305], [1.706, 10.126, 24.12], [7.275, 0.019, 18.7], [3.75, 3.181, 20.464], [4.397, 1.382, 19.855], [9.558, 7.665, 18.346], [9.767, 6.626, 24.053], [4.521, 6.627, 24.075], [0.618, 2.92, 19.741], [7.369, 6.737, 19.012], [0.825, 6.105, 19.709], [4.995, 1.642, 16.444], [7.145, 5.902, 17.22], [2.354, 6.472, 18.38], [8.398, 3.126, 22.579], [9.895, 1.343, 19.997], [2.033, 1.377, 22.304], [9.809, 4.873, 22.101], [6.519, 2.984, 16.747], [2.036, 8.379, 22.306], [4.559, 4.88, 22.116], [6.503, 0.282, 16.742], [9.765, 10.131, 24.052], [7.28, 1.374, 22.301], [9.285, 4.666, 18.153], [7.528, 3.325, 18.388], [9.901, 6.268, 17.138], [1.44, 9.203, 15.18], [1.456, 2.987, 16.909], [5.401, 9.565, 13.051], [3.337, 10.268, 20.538], [10.001, 6.884, 12.783], [4.125, 10.334, 15.926], [3.922, 7.8, 17.808], [4.208, 2.43, 14.751], [5.711, 2.773, 12.671], [9.181, 6.975, 15.6], [7.505, 7.31, 16.135], [4.178, 5.637, 15.014], [8.463, 1.525, 14.834]]}, "run_times": ["melt and quench of 2 cells with the learned potential PET-MAD, 64 runs (158 atoms): 3,193 to 6,081 s each on 4 vCPUs (AMD EPYC).", "r²SCAN relaxation, 125 runs (158 atoms): 126 to 1,366 s each on 16 vCPUs (AMD EPYC, Intel Xeon).", "HSE06 single point, 4 runs (158 atoms): 643 to 978 s each on 16 vCPUs (AMD EPYC, Intel Xeon)."]}